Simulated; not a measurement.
{"formula": "Y2TeS", "space_group": "R3m", "property": "Bader charges", "method": {"name": "r²SCAN+rVV10, with Bader's analysis of the density", "program": "our DFT code", "known_error": "In our tests on over 100 crystals, our DFT code's and VASP's mean charges of an element differed by 0.01 e in the median, and by about 0.3 e at most, in perchlorates, where our DFT code's match a calculation with all the electrons."}, "notes": ["Sites are numbered by element in the order of the structure's list, and are given only where an element's atoms differ by 0.05 e or more.", "A Bader charge is not an oxidation state: in a salt it's usually smaller, and in an alloy it also counts how the atoms share the space.", "Our own script averages the atoms' charges, and gives any maximum of the density on a bond between two like atoms of a non-metal or metalloid to those atoms.", "Electrons between the atoms, as in an electride, count as an atom's unless the density has a maximum there.", "The values leave out spin–orbit coupling."], "caution": "The crystal's structure or ground state is in some doubt; see the notes after the results.", "structure": {"cell": {"a": 4.012, "c": 21.282}, "sites": [["Y", "3a", 0, 0, 0], ["Y", "3a", 0, 0, 0.1949], ["Te", "3a", 0, 0, 0.43], ["S", "3a", 0, 0, 0.6003]], "relaxed_in": "r²SCAN+rVV10", "starting_structure": "a calculated one from the Alexandria database"}, "values": {"mean_charges_e": {"Y": 1.63, "Te": -1.4, "S": -1.86}, "charges_of_unlike_sites_e": {"Y1": 1.7, "Y2": 1.56}, "mean_basin_volumes_Å3": {"Y": 16.7, "Te": 37.7, "S": 27.8}}, "ground_state": {"method": "r²SCAN+rVV10", "program": "our DFT code", "energy_above_hull_meV_per_atom": 15, "magnetic_order": "none"}, "notes_on_the_results": {"notes": ["The remaining notes are on the crystal's structure and ground state.", "The crystal lies 15 meV per atom above another structure of this formula, one built by analogy with a form of Y₂CTe, in space group P6_3/mmc."]}, "run_times": {"this_property": ["Our DFT code, r²SCAN+rVV10 single point with Bader charges (4 atoms, 2,704 k-points): 21 s on 4 vCPUs (AMD EPYC)."]}}